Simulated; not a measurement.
{"step": "cyclo[CH2CHCHCHCHCH]* → C6H6* + H*", "abbreviations": {"C6H6": "benzene, C6H6"}, "face": "Mo₅Si₃(110)", "about": "Part of a network of reactions for the thermal atomic layer deposition of Mo5Si3 on itself. The slab was cut from the crystal at rev-vdW-DF2's lattice (a = 9.661, c = 4.905 Å), and is 6.8 Å thick, with its lowest 39% of atoms held and Si outermost. In rev-vdW-DF2 it had the lowest surface energy of 18 endings of 3 low-index faces that aren't polar, each in its smallest cell, at chemical potentials midway between those of the film's equilibria with its two neighbouring solids. In rev-vdW-DF2's tests of this slab with Cl, CO and an adatom, a finer k-mesh than the energies' moved an energy of adsorption by up to 0.01 eV (0.7%), a wider cell (where the site was the same) by 0.010 eV (0.5%), and more held layers by 0.11 eV (5.8%), where the percentages are of those energies' mean size.", "method": "Plane-wave PAW DFT in our DFT code. rev-vdW-DF2 made the structures and vibrations, from starts that learned potentials proposed, and r²SCAN+rVV10, optB88-vdW and RPBE are single points on those structures. optB88-vdW is close kin to rev-vdW-DF2, so their agreement shows little, and RPBE has no dispersion, so it binds large fragments too weakly. A star marks what is adsorbed. Each fragment is alone in its cell on a clean face, where a film that grows is crowded and rough. Energies are electronic, with no zero-point energy unless they say so. The slab is Mo30Si24, with its lowest 21 atoms held, in a cell of 1.01 nm² by 25 Å, with a dipole correction. Its k-mesh is 2×2 shifted for structures and 3×3 for energies, which are extrapolated from a Gaussian smearing of 0.2 eV. Each energy had a search for lower electronic states. rev-vdW-DF2's also tested for a magnet, and the other methods have spin only where it found one. Wavenumbers are with the slab held still, so by the reduced mass the stretch of a bond to one of its atoms is too low, by up to about half where that atom is much the lighter. Reactants and products are each at their lowest found, and apart, from runs that aren't among those timed here. Atoms count as bonded within 1.22 times the sum of their covalent radii plus 0.1 Å, and hollows of different stacking aren't told apart.", "search": "The learned potential PET-MAD began 18 scans and 40 guesses with the bonds half made, and refined the lowest, which it also tried at 24 other places. Another learned potential climbed from 32 copies of the lowest tops. DFT tried 3 of the lowest paths, and a lower one may exist. Moves between sites and conformers are taken to be faster than the step. One calculator jumped between all these structures, which is the likely cause of any warning on its trajectory's energy.", "known_errors": ["Against 15 barriers of small molecules on Ru, Rh, Ir and NiAl, derived from measurements (three are those of functionals that match molecular beams, one of them RPBE), the mean absolute error was 0.41 eV (46% of the mean size) in rev-vdW-DF2, 0.50 (55%) in r²SCAN+rVV10, 0.35 (39%) in optB88-vdW and 0.16 (18%) in RPBE. On average rev-vdW-DF2 put the 7 from the gas 0.56 eV (77%) too low, the 5 splittings on the surface 0.29 eV (31%) too low and the 3 recombinations 0.28 eV (22%) too high. In rev-vdW-DF2, 29 differences between them of over 0.2 eV (0.87 on average) were 58% off, and 86% had the right sign. So rev-vdW-DF2 missed our pass mark (0.2 eV and 25%, with differences under 50% off and 85% right in sign). RPBE met it. Trends between faces are barely tested. No measured case had a halogen, a precursor or a large ligand, or was on Mo or a silicide.", "A random 162 steps were searched again on PET-MAD alone, about three times as hard and from another seed. In rev-vdW-DF2 its top was over 0.1 eV lower (about 14% of a typical barrier) in 24, and that much higher in 11. Only 10 of the lower ones were converged saddles that lead to the products, and those were at most 0.5 eV lower.", "As a test of the program alone, VASP made r²SCAN+rVV10 single points on the same structures for 1099 steps of smaller fragments without spin. Its barriers differed from our DFT code's by a mean 0.004 eV (0.6% of their mean size), and by at most 0.03."], "outcome": "The top is a saddle that was converged on DFT's forces, with a negative curvature along its mode. DFT relaxations from its two sides gave the structures before and after it. Those could stop at 0.05 eV/Å, so either may be a shelf and no true minimum.", "top_above_the_reactants_eV": {"rev-vdW-DF2": 0.85, "r²SCAN+rVV10": 0.85, "optB88-vdW": 0.89, "RPBE": 0.76, "range": "0.13 eV, 16% of their mean size (0.04 eV without RPBE)"}, "reaction_energy_eV": {"rev-vdW-DF2": -0.1, "r²SCAN+rVV10": -0.12, "optB88-vdW": -0.06, "RPBE": -0.06, "range": "0.06 eV, of values near zero (0.06 eV without RPBE)", "signs": "agree"}, "rates": {"about": "By transition-state theory, at kT/h over the highest in free energy of the top and the two sides, with no tunnelling, diffusion or count of equivalent paths. Where two fragments meet, a constant is per site, and is to be multiplied by both coverages. The adsorbate's atoms vibrate harmonically on a rigid slab, with imaginary modes and those under 50 cm⁻¹ raised to that, which understates the entropy of what is loosely bound.", "°C": [200, 300, 400], "forward": {"rev-vdW-DF2_zero_point_change_to_the_top_eV": -0.12, "rev-vdW-DF2_prefactor_over_the_top_at_300_°C_per_s": "1.2e+13", "log10_rate_constant_per_s": {"rev-vdW-DF2": [5.3, 6.7, 7.7], "r²SCAN+rVV10": [5.2, 6.7, 7.7], "optB88-vdW": [4.8, 6.3, 7.4], "RPBE": [6.1, 7.4, 8.3], "range": [1.3, 1.1, 0.9], "range_without_RPBE": [0.5, 0.4, 0.3]}}, "backward": {"rev-vdW-DF2_zero_point_change_to_the_top_eV": 0.0, "rev-vdW-DF2_prefactor_over_the_top_at_300_°C_per_s": "7.3e+12", "log10_rate_constant_per_s": {"rev-vdW-DF2": [2.7, 4.5, 5.7], "r²SCAN+rVV10": [2.4, 4.3, 5.6], "optB88-vdW": [2.6, 4.4, 5.7], "RPBE": [4.0, 5.5, 6.7], "range": [1.6, 1.2, 1.1], "range_without_RPBE": [0.3, 0.2, 0.1]}}}, "in_rev-vdW-DF2": {"apart": {"cyclo[CH2CHCHCHCHCH]*": "C to 1 Si (×2); C to 2 Mo; H to 1 Mo", "C6H6*": "C to 1 Si (×2); C to 1 Mo (×2)", "H*": "H to 2 Mo"}, "along_the_path": {"before": {"eV_against_the_top_on_the_structures_mesh": -0.01, "parting_C7–H8_Å": 1.24, "bonded": "C to 1 Si (×2); C to 1 Mo; H to 1 Mo; C to 1 Mo and 1 Si"}, "top": {"eV_against_the_top_on_the_structures_mesh": 0.0, "parting_C7–H8_Å": 1.39, "bonded": "C to 1 Si (×2); C to 1 Mo; H to 1 Mo; C to 1 Mo and 1 Si"}, "after": {"eV_against_the_top_on_the_structures_mesh": -0.47, "parting_C7–H8_Å": 2.84, "bonded": "C to 1 Si (×2); H to 2 Mo"}}, "at_the_top": {"bonds_to_the_slab_Å": {"C1–Si(s)": [1.95], "C7–Mo(s)": [2.53], "H8–Mo(s)": [1.86], "C10–Mo(s)": [2.35], "C10–Si(s)": [2.41], "C12–Si(s)": [1.91]}, "own_bonds_Å": {"C1–C3": 1.48, "C3–C5": 1.35, "C5–C7": 1.47, "C7–H8": 1.39, "C7–C10": 1.46, "C1–C12": 1.54, "C10–C12": 1.51}, "bader_charge_e": -1.44, "bader_charges_e": {"C1": -0.55, "C3": -0.04, "C5": -0.03, "C7": -0.08, "C10": -0.22, "C12": -0.59}, "work_function_eV": {"clean": 4.92, "with_it": 4.2}, "d_band_centre_of_the_bonded_atoms_when_clean_eV": -0.32, "largest_move_of_a_slab_atom_Å": 0.26, "wavenumbers_cm-1": "509i 113 132 184 228 311 382 453 516 550 570 622 700 777 821 866 903 913 933 948 1002 1032 1053 1113 1140 1173 1217 1263 1314 1342 1371 1547 1588 2933 2976 2983 3026 3068 3089", "structure_Å": "C1 0.00 0.00 1.90; H2 -0.80 -0.63 2.32; C3 0.11 1.32 2.57; H4 -0.75 1.69 3.13; C5 1.21 2.08 2.42; H6 1.27 3.08 2.85; C7 2.38 1.57 1.68; H8 2.51 2.31 0.51; H9 3.34 2.00 2.00; C10 2.44 0.15 1.37; H11 3.43 -0.30 1.44; C12 1.32 -0.77 1.78; H13 1.56 -1.40 2.66; Si(s) -0.43 0.31 0.03; Mo(s) 2.07 1.04 -0.77; Si(s) 1.39 -1.57 0.05"}}, "run_times": ["a search for a fragment's poses with the learned potential PET-MAD (67 atoms): 426 s on 16 vCPUs (AMD EPYC).", "a search for a step's saddles with the learned potential PET-MAD (67 atoms): 805 s on 16 vCPUs (AMD EPYC).", "rev-vdW-DF2 search for a saddle and its ends in our DFT code, with the learned potential PET-MAD choosing the steps (67 atoms): 650 s on 16 vCPUs (AMD EPYC).", "rev-vdW-DF2 relaxation of a slab in our DFT code (54 atoms): 20 s on 16 vCPUs (AMD EPYC).", "rev-vdW-DF2 single point on a slab in our DFT code, with a search for lower electronic states, 3 runs (54 to 67 atoms): 17 to 180 s each on 16 vCPUs (AMD EPYC, Intel Xeon).", "r²SCAN+rVV10 single point on a slab in our DFT code, with a search for lower electronic states, 2 runs (54 to 67 atoms): 51 to 73 s each on 16 vCPUs (AMD EPYC).", "optB88-vdW single point on a slab in our DFT code, with a search for lower electronic states, 2 runs (54 to 67 atoms): 37 to 41 s each on 16 vCPUs (AMD EPYC, Intel Xeon).", "RPBE single point on a slab in our DFT code, with a search for lower electronic states, 2 runs (54 to 67 atoms): 27 to 41 s each on 16 vCPUs (AMD EPYC, Intel Xeon).", "searches for saddles and their ends with a learned potential, and not DFT (67 atoms): 18 s on one shared H100.", "rev-vdW-DF2 force constants of an adsorbate by finite differences in our DFT code, 3 runs (67 atoms): 362 to 1,157 s each on 16 vCPUs (Intel Xeon)."]}